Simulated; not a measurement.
{"material": "amorphous SiO₂/largely crystalline HfO₂ with an oxide layer of 75% Al and 25% B", "family": "dipole layers between amorphous silica and largely crystalline hafnia", "design": {"dopant": "Al", "codopant": "B", "share": 25}, "added_cations_1e14_per_cm2": {"Al": 5.44, "B": 1.81}, "method": "Learned potentials made this structure. NEP89 quenched the two films, and PET-MAD relaxed them, and then, with every mass set to 25 u, melted the middle of the stack at 5000 K, held it at 3200 K for 4.5 ps, cooled it to 1400 K in 9 ps and then to 100 K, and relaxed it. r²SCAN at 500 eV (PAW, Γ point, dipole correction) then relaxed it for up to 12 steps, towards 0.12 eV/Å. Atoms tagged 0 stayed where the potentials put them, and those tagged 2 moved as one body. The undoped stacks' and crystalline oxides' values were calculated beforehand in the DFT code, with the same PAW files. A threshold shift is the vacuum step of a blank, which is the same stack with a layer of HfO₂, less this stack's.", "check_against_measurements": "This method missed its check: for six elements, differences between mean shifts were 0.32 V off, where 0.25 was allowed and predicting no change gives 0.44. That supports a large change's direction, and not its size. The other quantities are unchecked. Measured with Al alone, in other stacks: +40 mV for each 10¹⁴/cm² (Suarez-Segovia et al., IEEE Electron Device Letters), and +0.12 V for 0.56 nm of its oxide (Zheng et al., IEEE Transactions on Electron Devices, 2022). No measured shift was compared for B.", "limits": "There is no silicon channel, gate metal or fixed charge, and the layer was put at the interface by hand. The potentials have no explicit long-range electrostatics. PET-MAD's energies favour large dipoles more than r²SCAN's do, so it probably exaggerates differences between layers. The slab's free faces can set its gap. The melt's height is fixed by an assumed volume for each oxide, which the added thickness mostly repeats.", "note": "This is one small glass. Its step scatters from glass to glass by 0.6 to 1.2 V, depending on the layer, so only the mean of many is a prediction. A state's shares are as the DFT code divides it among the atoms, and another division would give other shares.", "zero_of_the_shifts": "The blank only adds HfO₂ to HfO₂, which should shift nothing, yet its vacuum step lies 0.26 ± 0.05 V from that of the stack with no layer, for an unknown cause. So the zero of these shifts is unsure by about that much, and those from the blank were mostly more negative than the measured ones.", "threshold_shift_of_all_cells_V": {"mean": 0.13, "standard_error": 0.077, "cells": 128, "mean_from_the_stack_with_no_layer": 0.394}, "r2SCAN": {"vacuum_step_hafnia_less_silica_eV": -0.487, "slab_gap_eV": 4.499, "highest_filled_state_shares": {"O": 0.96, "Si": 0.0, "Hf": 0.04, "Al": 0.0, "B": 0.0}, "lowest_empty_state_shares": {"O": 0.39, "Si": 0.0, "Hf": 0.6, "Al": 0.0, "B": 0.0}, "threshold_shift_V": -1.441, "largest_force_left_eV_per_angstrom": 0.106, "dopants": {"Al": {"effective_coordination_number": 4.11, "oxygen_bond_angstrom": 1.773, "share_of_its_oxygens_on_Si": 0.23, "share_of_its_oxygens_on_Hf": 0.77}, "B": {"effective_coordination_number": 2.99, "oxygen_bond_angstrom": 1.376, "share_of_its_oxygens_on_Si": 0.0, "share_of_its_oxygens_on_Hf": 1.0}}, "Si_O_Si_bridges": 42, "oxygens_on_one_Si": 11, "O_O_bonds": 0}, "structure_from_the_learned_potentials": {"cell_angstrom": [10.5, 10.5, 29.0], "elements": "O O O O Si O O Si Si Si O O Si O O O O Si Si O O O O O Si Si O Si O O O O O Si Si Si O Si Si Si Si O O O O O O Si O O O O O O O O O O Si Si Si O O Si O O Si O O O Si O O O O O Hf O O Hf O O O O Hf O O O O O O O Hf O Hf O Hf O O Hf O O Hf Hf Hf Hf O Hf Hf O O Hf O O Hf O O O O O O Hf Hf O Hf O O O O O Hf Hf Hf O O Hf O Hf O O Hf O O O O O O Al Al O O Al O O Al B B O O O Al O O Al", "tags": "10110100000110001001000101100101011111111000110110010101111011101001000121111222212212211111221112221112111221121212212121112112121222221221122211111111111111111111", "positions_angstrom": [[3.495, 7.438, 13.476], [8.428, 9.501, 7.608], [0.858, 2.516, 10.045], [0.732, 7.548, 13.888], [6.46, 1.243, 6.132], [8.335, 8.205, 12.259], [7.334, 5.438, 5.849], [0.918, 10.482, 6.646], [5.293, 10.36, 8.376], [8.407, 6.592, 6.307], [3.147, 2.494, 6.215], [8.199, 5.925, 13.935], [7.52, 9.139, 13.378], [2.041, 4.934, 6.185], [6.105, 4.55, 8.098], [6.341, 0.931, 7.724], [5.188, 10.408, 9.975], [0.314, 2.493, 8.458], [7.405, 8.448, 8.304], [3.209, 1.279, 11.178], [0.814, 1.424, 7.368], [8.409, 8.034, 5.476], [5.873, 8.886, 7.915], [4.794, 5.382, 10.142], [0.693, 5.272, 7.053], [3.821, 10.342, 10.857], [2.337, 1.365, 15.641], [3.574, 0.929, 6.26], [9.287, 2.164, 8.852], [4.979, 2.864, 10.14], [3.861, 0.274, 7.736], [4.955, 2.33, 12.791], [2.281, 0.068, 5.748], [1.218, 9.376, 9.45], [4.71, 8.258, 12.81], [2.242, 7.8, 14.453], [5.133, 7.472, 11.476], [0.572, 6.478, 9.796], [9.805, 1.316, 10.21], [8.219, 7.375, 10.851], [2.141, 10.332, 16.065], [7.872, 6.982, 7.799], [10.147, 10.115, 5.697], [5.003, 0.852, 5.462], [7.136, 0.172, 13.078], [1.116, 7.943, 10.152], [0.218, 3.897, 7.717], [4.063, 2.602, 11.495], [2.846, 3.677, 11.637], [9.927, 5.966, 6.282], [1.153, 6.205, 8.28], [2.706, 9.733, 9.879], [7.592, 0.254, 5.471], [6.146, 9.988, 17.392], [3.555, 4.084, 8.225], [9.092, 1.457, 11.554], [4.134, 9.671, 12.277], [7.244, 6.104, 10.894], [1.278, 3.757, 11.286], [6.264, 4.364, 6.467], [5.692, 5.965, 11.344], [0.083, 10.436, 9.995], [9.52, 6.67, 10.188], [4.898, 4.13, 9.139], [0.254, 3.448, 12.441], [6.743, 2.852, 6.017], [3.355, 4.049, 6.6], [1.088, 5.203, 10.628], [0.94, 9.397, 7.85], [4.732, 4.597, 5.911], [8.635, 9.6, 5.999], [7.64, 8.537, 9.879], [4.517, 9.551, 21.723], [8.931, 9.621, 17.984], [0.784, 0.734, 19.262], [6.118, 2.325, 17.658], [6.33, 1.748, 14.054], [7.286, 0.804, 23.483], [1.988, 9.549, 21.517], [0.746, 2.551, 23.105], [7.286, 7.807, 23.494], [9.863, 1.453, 14.348], [7.286, 4.3, 23.489], [4.843, 4.305, 23.531], [4.625, 0.793, 18.137], [4.842, 7.799, 23.534], [4.522, 2.553, 21.718], [8.476, 7.986, 19.864], [8.379, 0.857, 19.885], [8.574, 3.661, 19.504], [3.241, 4.326, 19.976], [5.784, 7.898, 19.316], [5.991, 2.552, 23.112], [9.764, 9.55, 21.726], [5.84, 4.202, 16.924], [5.048, 6.089, 17.165], [6.899, 2.648, 19.514], [4.844, 0.804, 23.534], [7.237, 6.06, 21.534], [5.99, 9.551, 23.115], [2.577, 9.34, 14.872], [0.662, 8.166, 19.033], [2.091, 2.737, 19.39], [0.741, 6.052, 23.108], [9.415, 0.384, 15.833], [2.026, 9.589, 19.38], [1.223, 3.302, 17.436], [3.403, 7.801, 22.002], [5.986, 6.052, 23.115], [3.697, 4.174, 16.031], [7.411, 0.673, 15.676], [8.65, 7.803, 22.016], [2.784, 5.98, 18.176], [7.236, 9.553, 21.53], [9.887, 4.029, 18.002], [4.52, 6.053, 21.715], [10.098, 4.305, 23.536], [9.432, 1.81, 17.368], [2.039, 7.805, 23.481], [3.271, 0.767, 19.849], [9.766, 6.055, 21.722], [1.381, 6.159, 19.509], [7.087, 9.418, 19.356], [0.6, 9.958, 16.401], [3.406, 4.303, 22.0], [5.886, 0.712, 19.668], [5.832, 4.45, 19.131], [1.993, 2.554, 21.517], [3.118, 7.733, 19.923], [2.039, 4.298, 23.474], [4.727, 6.242, 19.22], [3.408, 0.802, 22.0], [8.654, 4.304, 22.014], [10.099, 0.803, 23.534], [9.769, 2.555, 21.722], [0.744, 9.549, 23.107], [0.653, 4.174, 19.655], [8.656, 0.803, 22.012], [2.039, 0.799, 23.471], [7.788, 4.929, 17.183], [9.49, 7.094, 14.727], [1.99, 6.058, 21.521], [10.097, 7.8, 23.538], [7.241, 2.557, 21.528], [6.063, 8.428, 13.716], [2.98, 10.009, 17.517], [8.624, 9.003, 14.62], [9.478, 7.834, 18.4], [9.63, 0.639, 18.691], [10.08, 6.052, 18.52], [2.344, 6.831, 15.707], [9.44, 2.42, 12.983], [9.79, 5.308, 16.045], [5.718, 5.116, 12.692], [7.064, 4.619, 13.686], [6.259, 0.242, 16.25], [8.684, 5.824, 16.692], [5.145, 0.796, 15.67], [7.822, 3.059, 13.255], [8.665, 7.223, 16.738], [3.378, 5.818, 16.548], [6.302, 3.704, 15.052], [3.51, 2.425, 17.933], [2.617, 2.851, 16.456]]}, "structure_after_r2SCAN": {"cell_angstrom": [10.5, 10.5, 29.0], "elements": "O O O O Si O O Si Si Si O O Si O O O O Si Si O O O O O Si Si O Si O O O O O Si Si Si O Si Si Si Si O O O O O O Si O O O O O O O O O O Si Si Si O O Si O O Si O O O Si O O O O O Hf O O Hf O O O O Hf O O O O O O O Hf O Hf O Hf O O Hf O O Hf Hf Hf Hf O Hf Hf O O Hf O O Hf O O O O O O Hf Hf O Hf O O O O O Hf Hf Hf O O Hf O Hf O O Hf O O O O O O Al Al O O Al O O Al B B O O O Al O O Al", "tags": "10110100000110001001000101100101011111111000110110010101111011101001000121111222212212211111221112221112111221121212212121112112121222221221122211111111111111111111", "positions_angstrom": [[3.354, 7.467, 13.445], [8.428, 9.501, 7.608], [0.834, 2.518, 10.056], [0.604, 7.522, 13.963], [6.46, 1.243, 6.132], [8.242, 8.218, 12.281], [7.334, 5.438, 5.849], [0.918, 10.482, 6.646], [5.293, 10.36, 8.376], [8.407, 6.592, 6.307], [3.147, 2.494, 6.215], [8.099, 5.921, 13.973], [7.422, 9.109, 13.428], [2.041, 4.934, 6.185], [6.105, 4.55, 8.098], [6.341, 0.931, 7.724], [5.178, 10.414, 9.974], [0.314, 2.493, 8.458], [7.405, 8.448, 8.304], [3.186, 1.285, 11.142], [0.814, 1.424, 7.368], [8.409, 8.034, 5.476], [5.873, 8.886, 7.915], [4.784, 5.39, 10.129], [0.693, 5.272, 7.053], [3.804, 10.344, 10.845], [2.149, 1.274, 15.785], [3.574, 0.929, 6.26], [9.287, 2.164, 8.852], [4.962, 2.875, 10.153], [3.861, 0.274, 7.736], [4.91, 2.314, 12.799], [2.281, 0.068, 5.748], [1.204, 9.377, 9.456], [4.613, 8.25, 12.821], [2.133, 7.743, 14.49], [5.062, 7.451, 11.504], [0.545, 6.474, 9.801], [9.798, 1.325, 10.221], [8.184, 7.386, 10.874], [1.958, 10.233, 16.174], [7.872, 6.982, 7.799], [10.147, 10.115, 5.697], [5.003, 0.852, 5.462], [7.067, 0.153, 13.144], [1.097, 7.937, 10.148], [0.218, 3.897, 7.717], [4.033, 2.604, 11.499], [2.809, 3.674, 11.649], [9.927, 5.966, 6.282], [1.153, 6.205, 8.28], [2.701, 9.716, 9.868], [7.592, 0.254, 5.471], [5.937, 9.991, 17.455], [3.555, 4.084, 8.225], [9.062, 1.461, 11.557], [4.09, 9.678, 12.27], [7.204, 6.12, 10.9], [1.236, 3.746, 11.318], [6.264, 4.364, 6.467], [5.657, 5.96, 11.359], [0.082, 10.444, 10.009], [9.494, 6.687, 10.209], [4.898, 4.13, 9.139], [0.215, 3.4, 12.47], [6.743, 2.852, 6.017], [3.355, 4.049, 6.6], [1.025, 5.183, 10.634], [0.94, 9.397, 7.85], [4.732, 4.597, 5.911], [8.635, 9.6, 5.999], [7.636, 8.543, 9.876], [4.256, 9.49, 21.835], [8.721, 9.561, 18.092], [0.551, 0.656, 19.358], [5.898, 2.279, 17.753], [6.241, 1.726, 14.113], [7.025, 0.743, 23.594], [1.727, 9.488, 21.629], [0.485, 2.49, 23.217], [7.024, 7.746, 23.606], [9.737, 1.414, 14.408], [7.024, 4.238, 23.601], [4.581, 4.244, 23.643], [4.397, 0.72, 18.248], [4.581, 7.738, 23.646], [4.26, 2.492, 21.83], [8.241, 7.929, 19.966], [8.139, 0.788, 19.985], [8.331, 3.546, 19.569], [2.97, 4.294, 20.07], [5.551, 7.857, 19.395], [5.73, 2.49, 23.223], [9.503, 9.489, 21.838], [5.693, 4.15, 17.006], [4.866, 6.017, 17.269], [6.637, 2.582, 19.631], [4.583, 0.742, 23.646], [6.976, 5.998, 21.646], [5.728, 9.49, 23.227], [2.458, 9.258, 14.994], [0.441, 8.092, 19.151], [1.854, 2.668, 19.501], [0.479, 5.99, 23.219], [9.265, 0.354, 15.902], [1.798, 9.514, 19.504], [1.032, 3.272, 17.531], [3.142, 7.74, 22.114], [5.724, 5.991, 23.227], [3.556, 4.066, 16.164], [7.267, 0.652, 15.769], [8.389, 7.742, 22.128], [2.555, 5.945, 18.234], [6.974, 9.492, 21.642], [9.662, 3.956, 18.107], [4.259, 5.992, 21.827], [9.837, 4.244, 23.648], [9.259, 1.746, 17.458], [1.778, 7.743, 23.593], [3.037, 0.685, 19.965], [9.505, 5.994, 21.834], [1.168, 6.071, 19.607], [6.875, 9.364, 19.444], [0.408, 9.843, 16.454], [3.145, 4.241, 22.111], [5.643, 0.647, 19.777], [5.604, 4.393, 19.234], [1.731, 2.493, 21.629], [2.892, 7.659, 20.029], [1.778, 4.237, 23.586], [4.506, 6.193, 19.31], [3.146, 0.74, 22.112], [8.392, 4.242, 22.126], [9.838, 0.742, 23.646], [9.507, 2.494, 21.834], [0.483, 9.488, 23.218], [0.4, 4.089, 19.756], [8.395, 0.741, 22.123], [1.778, 0.738, 23.582], [7.638, 4.893, 17.271], [9.373, 7.053, 14.833], [1.728, 5.997, 21.633], [9.836, 7.738, 23.65], [6.98, 2.496, 21.64], [5.956, 8.405, 13.743], [2.773, 9.918, 17.63], [8.492, 8.959, 14.688], [9.265, 7.776, 18.513], [9.396, 0.579, 18.794], [9.853, 5.987, 18.625], [2.274, 6.694, 15.67], [9.37, 2.385, 13.023], [9.637, 5.289, 16.121], [5.675, 5.082, 12.687], [6.983, 4.592, 13.74], [6.081, 0.254, 16.317], [8.541, 5.796, 16.792], [5.003, 0.808, 15.676], [7.762, 3.042, 13.318], [8.502, 7.193, 16.833], [3.212, 5.719, 16.645], [6.199, 3.698, 15.112], [3.281, 2.339, 18.066], [2.426, 2.777, 16.576]]}, "run_times": ["melt and quench of 2 cells with the learned potential PET-MAD, 64 runs (164 atoms): 2,180 to 7,327 s each on 4 vCPUs (AMD EPYC, Intel Xeon).", "r²SCAN relaxation, 128 runs (164 atoms): 112 to 1,046 s each on 16 vCPUs (AMD EPYC, Intel Xeon).", "HSE06 single point, 4 runs (164 atoms): 366 to 703 s each on 16 vCPUs (AMD EPYC)."]}